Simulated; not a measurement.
{"formula": "Cs2RbUBr8", "space_group": "P2/m", "property": "relaxed structure and formation energy", "method": {"name": "r²SCAN+rVV10", "program": "dft", "known_error": "On compounds of Pa to Cm in our tests, with or without rVV10, it missed over 50 measured formation enthalpies by 0.07 to 0.08 eV per atom and 147 volumes by 2.2% on average. Its competing phases and elements may have used any of our builds. Put on one zero, their energies agreed within 0.13 meV per atom in nine of ten, but about one magnetic run in fifty ended in another state."}, "notes": ["A learned potential took the relaxation's first steps, and DFT finished it. No distortion of lower symmetry was looked for, except any that an order of spins or orbitals brings, so the crystal may be unstable against one.", "The values with spin–orbit coupling rest on a further run, with no atom moved and the spins started along c. All the others leave it out. With Pa to Cm we haven't tested the coupling's effect on the formation energy against measurement, and it can differ much between functionals and between programs.", "The hull is built from a list of measured and predicted phases of these elements, in the same method. Most of those were relaxed by a learned potential and then loosely by DFT, which in a few left the potential's cell as it was.", "In our tests the cohesive energies of Th to Cm missed by up to 1 eV per atom.", "A label such as Br1 counts that element's sites, in the structure's order.", "The formation energy is relative to bcc Cs, bcc Rb, α-U and solid Br₂.", "Our list of phases has no other structure of this formula, so none was compared.", "A partly filled 5f shell has several states in r²SCAN, and a calculation can end in one that is up to 0.1 eV per atom above the lowest, with another gap and another ranking of the magnetic orders.", "The moments on uranium are the spins alone, without the orbital moment, which opposes the spin and is usually as large or larger. The real moments on uranium, and their order, may be quite different, or they may vanish.", "Uranium has no stable isotope, so this crystal is radioactive.", "With spin–orbit coupling a gap in r²SCAN+rVV10 is usually too narrow, so it needn't be nearer the real one than the gap without.", "r²SCAN+rVV10 can choose the wrong magnetic order, or give one to a crystal that really has none."], "caution": "Some of these results are doubtful; see the notes after them.", "structure": {"cell": {"a": 6.11, "b": 10.66, "c": 8.125, "beta": 107.36}, "sites": [["Cs", "2i", 0, 0.233, 0], ["Rb", "1g", 0.5, 0, 0.5], ["U", "1h", 0.5, 0.5, 0.5], ["Br", "2m", 0.1068, 0, 0.7477], ["Br", "2n", 0.072, 0.5, 0.2871], ["Br", "4o", 0.4111, 0.3143, 0.6983]], "relaxed_in": "r²SCAN+rVV10", "before_relaxation": {"source": "a calculated one from the Alexandria database", "space_group": "P2/m", "cell": {"a": 6.511, "b": 10.768, "c": 9.052, "beta": 110.89}, "sites": [["Cs", "2i", 0, 0.2326, 0], ["Rb", "1g", 0.5, 0, 0.5], ["U", "1h", 0.5, 0.5, 0.5], ["Br", "2m", 0.0312, 0, 0.75], ["Br", "2n", 0.08, 0.5, 0.2977], ["Br", "4o", 0.4145, 0.3196, 0.6782]]}}, "values": {"formation_energy_eV_per_atom": -1.678, "energy_above_hull_meV_per_atom": 100, "cohesive_energy_eV_per_atom": 3.37, "band_gap_eV": 0.45, "gap_is_direct": false, "least_direct_gap_eV": 0.46, "density_g_per_cm3": 4.04, "volume_Å3_per_atom": 42.09, "magnetic_order": "ferromagnetic", "kind_of_order_is_decided_in_this_method": false, "net_moment_μB_per_formula_unit": 1.0, "formation_energy_with_spin_orbit_eV_per_atom": -1.688, "band_gap_with_spin_orbit_eV": 0.35, "dimensions_of_bonding": 3, "is_polar": false, "nearest_neighbours_Å": {"U–Br": 2.67, "Cs–Br": 3.41, "Rb–Br": 3.56}, "neighbours": {"Cs": "8 Br at 3.41 to 4.09 Å", "Rb": "8 Br (2 at 3.56, 2 at 3.65 and 4 at 3.83 Å)", "U": "6 Br (2 at 2.67 and 4 at 2.71 Å) [UBr₆ octahedron, angles 86 to 94°]", "Br1": "2 Cs at 3.41 Å and 2 Rb at 3.56 and 3.65 Å", "Br2": "1 U at 2.67 Å and 2 Cs at 3.62 Å", "Br3": "1 U at 2.71 Å, 2 Cs at 3.80 and 4.09 Å and 1 Rb at 3.83 Å"}, "lowest_mixture_of_other_formulas": [{"formula": "Cs2UBr6", "space_group": "Fm-3m", "share_of_atoms": 0.75, "formation_energy_eV_per_atom": -1.914}, {"formula": "RbBr3", "space_group": "Pnma", "share_of_atoms": 0.167, "formation_energy_eV_per_atom": -1.063, "structure_is_by_analogy": true}, {"formula": "RbBr", "space_group": "Pm-3m", "share_of_atoms": 0.083, "formation_energy_eV_per_atom": -1.985, "structure_is_from": "the Materials Project"}], "energy_above_that_mixture_meV_per_atom": 100}, "notes_on_the_results": {"notes": ["The lowest orders that were compared lie within 1 meV per magnetic atom of each other, so in this method the crystal would order only below about 10 K, if at all, unless other pairs of spins couple more strongly.", "The crystal's relaxation moved far from the starting structure.", "The crystal's strongest bonds, judged by their lengths, formed layers before its relaxation, and now form a three-dimensional network. A bond that joins them, Rb–Br, has shortened from 4.40 to 3.56 Å.", "The RbBr in the mixture lies 3 meV per atom below its usual form, which is in space group Fm-3m (COD 9009737).", "The magnetic order is undecided, since the lowest states are too close to rank with confidence.", "The band gap is indirect, from the zone-boundary point k = (0, 0.5, 0) to the zone-boundary point k = (0.5, 0.5, 0). Both edges of the gap belong to the majority spin. The least direct gap within one spin lies at the zone-boundary point k = (0, 0.5, 0). r²SCAN puts the filled 5f levels of uranium too high and the empty ones too low, so the real gap may be much wider than r²SCAN's, as it was by 1.5 to 2 eV in our tests of three dioxides. Here k is in the reciprocal axes of the conventional cell.", "Spin–orbit coupling changes the gap by at most a third, and on average narrows the direct gaps by under a third of the least one, so the bands are taken not to be inverted by it."]}, "run_times": {"relaxation_and_ground_state": ["The learned potential PET-OMat, first guess at the structure, which DFT may not use (12 atoms): 12 s on 4 vCPUs (AMD EPYC).", "r²SCAN+rVV10 single point, 4 runs (12 atoms): from 14 s (24 k-points, light settings) to 49 s (20 k-points, spin-polarised) on 4 vCPUs (Intel Xeon), summing to 1.9 min.", "r²SCAN+rVV10 single point, 16 runs (spin-polarised): from 8 s (24 atoms, 12 k-points, light settings) to 39 s (24 atoms, 20 k-points, light settings) on 16 vCPUs, summing to 5.2 min.", "r²SCAN+rVV10 relaxation, 5 runs (spin-polarised): from 76 s (12 atoms, 90 k-points, 2 steps) to 7.7 min (12 atoms, 40 k-points, 19 steps) on 16 vCPUs (Intel Xeon), summing to 16 min.", "r²SCAN+rVV10 single point with band energies, 3 runs (12 atoms, spin-polarised): from 23 s (24 k-points, bands at 12 k-points) to 41 s (80 k-points, bands at 50 k-points) on 16 vCPUs (Intel Xeon), summing to 1.7 min.", "r²SCAN+rVV10+SOC single point with band energies, 2 runs (12 atoms, 24 k-points): 31 s (bands at 12 k-points) and 34 s (with a search for the band edges over many further k-points) on 16 vCPUs (Intel Xeon).", "Together these used 6.4 vCPU-hours."]}}